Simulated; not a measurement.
{"formula": "Rb3RuOF5", "space_group": "I4mm", "property": "magnetic ground state among collinear orders", "method": {"name": "r²SCAN", "program": "dft", "known_error": "On insulators without a U in our tests, it told rightly whether a magnet has a net moment or is an antiferromagnet in 124 of 135, missed measured ordered moments by 0.4 μB on average, and gave an order to 9 of 22 that really have none. Its competing phases and elements may have used any of our builds. Put on one zero, their energies agreed within 0.13 meV per atom in nine of ten, but about one magnetic run in fifty ended in another state."}, "notes": ["The moments are spins alone, and a site's is that within a sphere whose radius is about 0.4 of its atom's shortest bond. That holds only a third to three quarters of a 4d or 5d ion's spin.", "A label such as F1 counts that element's sites, in the structure's order."], "caution": "Some of these results are doubtful; see the notes after them.", "structure": {"cell": {"a": 6.488, "c": 9.094}, "sites": [["Rb", "2a", 0, 0, 0], ["Rb", "4b", 0, 0.5, 0.2459], ["Ru", "2a", 0, 0, 0.4884], ["O", "2a", 0, 0, 0.2936], ["F", "2a", 0, 0, 0.7127], ["F", "8c", 0.2169, 0.2169, 0.5013]], "relaxed_in": "r²SCAN", "starting_structure": "a calculated one from the Open Quantum Materials Database"}, "values": {"magnetic_order": "antiferromagnetic", "kind_of_order_is_decided_in_this_method": true, "net_moment_μB_per_formula_unit": 0.0, "site_moments_μB": {"Ru": [0.9, -0.9], "O": [0.42, -0.42], "F1": [0.04, -0.04]}, "list_of_orders": [{"order": "the ground state's order (spins opposed in all of the Ru–Ru pairs at 6.46 Å and none at 6.49 Å)", "energy_meV_per_magnetic_atom": -1.0}, {"order": "spins opposed in half of the Ru–Ru pairs at 6.46 Å and all at 6.49 Å", "energy_meV_per_magnetic_atom": -0.8}, {"order": "spins opposed in half of the Ru–Ru pairs at 6.46 Å and half at 6.49 Å", "energy_meV_per_magnetic_atom": -0.7}, {"order": "parallel spins", "energy_meV_per_magnetic_atom": 0}]}, "ground_state": {"method": "r²SCAN", "program": "dft", "energy_above_hull_meV_per_atom": 36}, "notes_on_the_results": {"notes": ["By their coarse meshes of k-points, the list's energies can be several meV off.", "Spins are opposed in all of the Ru–Ru pairs at 6.46 Å and in none at 6.49 Å. The spins form alternating (001) layers, 4.5 Å apart. With its spins parallel, the net moment is 2.00 μB per formula unit, which counts the spin outside the spheres too.", "This is the lowest state found from five collinear starts. The list's distances and energies, per Ru, are from rougher runs with fewer k-points, on the structure relaxed from parallel spins. With the full k-points, and relaxed only where that promised a gain, this state lies 1.0 meV per Ru below parallel spins. Relaxing this order promised next to no gain, so its structure is the one to which the parallel start relaxed. The list leaves out the state without moments, which lies at +985.", "Without a U, the gap in r²SCAN of a compound with moments on an open d shell can be several times too narrow.", "The ground state leaves out spin–orbit coupling, which is strong on Ru, and can change or remove the moments, and with them the order and any gap."]}}